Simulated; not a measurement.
{"step": "tmeda* + O* → CH3N(CH3)CH2CHN(CH3)CH3* + OH*", "abbreviations": {"tmeda": "tetramethylethylenediamine, C6H16N2"}, "face": "Ni(111)", "about": "Part of a network of reactions for the thermal atomic layer deposition of Ni on itself. The slab was cut from the crystal at rev-vdW-DF2's lattice (a = 3.497 Å), and is 6.1 Å thick, with its lowest 50% of atoms held. It's a magnet in rev-vdW-DF2, with up to 0.7 μB on an atom, and the learned potentials that proposed its structures take no spin. In rev-vdW-DF2's tests of this slab with Cl, CO and an adatom, a finer k-mesh than the energies' moved an energy of adsorption by up to 0.01 eV (0.8%), a wider cell (where the site was the same) by 0.007 eV (0.4%), and more held layers by 0.01 eV (0.6%), where the percentages are of those energies' mean size. r²SCAN+rVV10 makes the clean slab a stronger magnet than rev-vdW-DF2 does (0.81 μB an atom against 0.65), and can stand apart on it: counted from CH₄ and H₂, it puts a C atom 0.48 eV higher, against at most 0.13 on the pure metals without spin.", "method": "Plane-wave PAW DFT in our DFT code. rev-vdW-DF2 made the structures and vibrations, from starts that learned potentials proposed, and r²SCAN+rVV10, optB88-vdW and RPBE are single points on those structures. optB88-vdW is close kin to rev-vdW-DF2, so their agreement shows little, and RPBE has no dispersion, so it binds large fragments too weakly. A star marks what is adsorbed. Each fragment is alone in its cell on a clean face, where a film that grows is crowded and rough. Energies are electronic, with no zero-point energy unless they say so. The slab is Ni64, with its lowest 32 atoms held, in a cell of 0.85 nm² by 22.5 Å, with a dipole correction. Its k-mesh is 2×2 shifted for structures and 3×3 shifted for energies, which are extrapolated from a Gaussian smearing of 0.2 eV. Each energy had a search for lower electronic states. rev-vdW-DF2's also tested for a magnet, and the other methods have spin only where it found one. Wavenumbers are with the slab held still, so by the reduced mass the stretch of a bond to one of its atoms is too low, by up to about half where that atom is much the lighter. Reactants and products are each at their lowest found, and apart, from runs that aren't among those timed here. Atoms count as bonded within 1.22 times the sum of their covalent radii plus 0.1 Å, and hollows of different stacking aren't told apart.", "search": "The learned potential PET-MAD began 18 scans and 40 guesses with the bonds half made, and refined the lowest, which it also tried at 24 other places. Another learned potential climbed from 32 copies of the lowest tops. DFT tried 2 of the lowest paths, and a lower one may exist. Moves between sites and conformers are taken to be faster than the step. One calculator jumped between all these structures, which is the likely cause of any warning on its trajectory's energy.", "known_errors": ["Against 15 barriers of small molecules on Ru, Rh, Ir and NiAl, derived from measurements (three are those of functionals that match molecular beams, one of them RPBE), the mean absolute error was 0.41 eV (46% of the mean size) in rev-vdW-DF2, 0.50 (55%) in r²SCAN+rVV10, 0.35 (39%) in optB88-vdW and 0.16 (18%) in RPBE. On average rev-vdW-DF2 put the 7 from the gas 0.56 eV (77%) too low, the 5 splittings on the surface 0.29 eV (31%) too low and the 3 recombinations 0.28 eV (22%) too high. In rev-vdW-DF2, 29 differences between them of over 0.2 eV (0.87 on average) were 58% off, and 86% had the right sign. So rev-vdW-DF2 missed our pass mark (0.2 eV and 25%, with differences under 50% off and 85% right in sign). RPBE met it. Trends between faces are barely tested. No measured case had a halogen, a precursor or a large ligand, or was on Mo or a silicide.", "A random 162 steps were searched again on PET-MAD alone, about three times as hard and from another seed. In rev-vdW-DF2 its top was over 0.1 eV lower (about 14% of a typical barrier) in 24, and that much higher in 11. Only 10 of the lower ones were converged saddles that lead to the products, and those were at most 0.5 eV lower.", "As a test of the program alone, VASP made r²SCAN+rVV10 single points on the same structures for 1099 steps of smaller fragments without spin. Its barriers differed from our DFT code's by a mean 0.004 eV (0.6% of their mean size), and by at most 0.03."], "outcome": "The top is a saddle that was converged on DFT's forces, with a negative curvature along its mode. DFT relaxations from its two sides gave the structures before and after it. Those could stop at 0.05 eV/Å, so either may be a shelf and no true minimum.", "top_above_the_reactants_eV": {"rev-vdW-DF2": 1.39, "r²SCAN+rVV10": 1.22, "optB88-vdW": 1.46, "RPBE": 1.61, "range": "0.39 eV, 27% of their mean size (0.24 eV without RPBE)"}, "reaction_energy_eV": {"rev-vdW-DF2": -0.02, "r²SCAN+rVV10": -0.2, "optB88-vdW": 0.04, "RPBE": 0.19, "range": "0.39 eV, 347% of their mean size (0.24 eV without RPBE)", "signs": "differ"}, "rates": {"about": "By transition-state theory, at kT/h over the highest in free energy of the top and the two sides, with no tunnelling, diffusion or count of equivalent paths. Where two fragments meet, a constant is per site, and is to be multiplied by both coverages. The adsorbate's atoms vibrate harmonically on a rigid slab, with imaginary modes and those under 50 cm⁻¹ raised to that, which understates the entropy of what is loosely bound.", "°C": [200, 300, 400], "forward": {"rev-vdW-DF2_zero_point_change_to_the_top_eV": -0.16, "rev-vdW-DF2_prefactor_over_the_top_at_300_°C_per_s": "4.2e+12", "log10_rate_constant_per_s": {"rev-vdW-DF2": [-0.6, 1.8, 3.5], "r²SCAN+rVV10": [1.3, 3.3, 4.7], "optB88-vdW": [-1.3, 1.2, 2.9], "RPBE": [-2.9, -0.1, 1.8], "range": [4.2, 3.4, 2.9], "range_without_RPBE": [2.6, 2.1, 1.8]}}, "backward": {"rev-vdW-DF2_zero_point_change_to_the_top_eV": -0.11, "rev-vdW-DF2_prefactor_over_the_top_at_300_°C_per_s": "4.1e+12", "log10_rate_constant_per_s": {"rev-vdW-DF2": [-1.2, 1.2, 2.9], "r²SCAN+rVV10": [-1.3, 1.1, 2.8], "optB88-vdW": [-1.3, 1.1, 2.8], "RPBE": [-1.3, 1.1, 2.8], "range": [0.1, 0.1, 0.1], "range_without_RPBE": [0.1, 0.1, 0.1]}}}, "in_rev-vdW-DF2": {"apart": {"tmeda*": "N to 1 Ni (×2)", "O*": "O to 3 Ni", "CH3N(CH3)CH2CHN(CH3)CH3*": "N to 1 Ni (×2); C to 1 Ni", "OH*": "O to 3 Ni"}, "along_the_path": {"before": {"eV_against_the_top_on_the_structures_mesh": -1.36, "parting_C10–H12_Å": 1.1, "forming_H12–O25_Å": 2.06, "bonded": "N to 1 Ni (×2); O to 3 Ni"}, "top": {"eV_against_the_top_on_the_structures_mesh": 0.0, "parting_C10–H12_Å": 1.45, "forming_H12–O25_Å": 1.23, "bonded": "N to 1 Ni (×2); C to 1 Ni; H to 1 Ni; O to 2 Ni"}, "after": {"eV_against_the_top_on_the_structures_mesh": -1.21, "parting_C10–H12_Å": 4.46, "forming_H12–O25_Å": 0.98, "bonded": "N to 1 Ni (×2); C to 1 Ni; O to 2 Ni"}}, "at_the_top": {"bonds_to_the_slab_Å": {"N5–Ni(s)": [2.08], "C10–Ni(s)": [2.36], "H12–Ni(s)": [1.79], "N16–Ni(s)": [2.15], "O25–Ni(s)": [1.85, 1.89]}, "own_bonds_Å": {"C1–N5": 1.49, "N5–C6": 1.48, "N5–C10": 1.51, "C10–C13": 1.52, "C13–N16": 1.49, "N16–C17": 1.48, "N16–C21": 1.48, "H12–O25": 1.23}, "bader_charge_e": -0.78, "bader_charges_e": {"C1": 0.28, "N5": -0.9, "C6": 0.28, "C10": 0.03, "C13": 0.28, "N16": -0.91, "C17": 0.28, "C21": 0.27, "O25": -1.0}, "work_function_eV": {"clean": 5.33, "with_it": 3.47}, "d_band_centre_of_the_bonded_atoms_when_clean_eV": -1.46, "moment_of_the_cell_μB": {"clean": 41.45, "with_it": 41.51}, "largest_move_of_a_slab_atom_Å": 0.22, "wavenumbers_cm-1": "1404i 83 88 102 146 173 181 191 209 222 283 291 307 327 330 349 356 365 381 446 468 477 494 542 563 795 842 883 934 961 990 1003 1035 1051 1071 1082 1112 1122 1151 1161 1172 1204 1219 1263 1317 1352 1373 1380 1399 1401 1404 1409 1412 1417 1421 1431 1439 1448 1454 1537 2786 2802 2831 2852 2855 2875 2879 2919 2927 2989 2991 2993 2996 3028 3063", "structure_Å": "C1 0.00 0.00 3.01; H2 1.01 -0.40 2.88; H3 0.00 1.03 2.64; H4 -0.27 -0.02 4.09; N5 -0.94 -0.85 2.23; C6 -0.79 -2.23 2.75; H7 0.23 -2.58 2.54; H8 -1.51 -2.90 2.25; H9 -0.98 -2.24 3.84; C10 -2.39 -0.46 2.40; H11 -2.74 -1.02 3.30; H12 -3.48 -1.18 1.76; C13 -2.61 1.02 2.67; H14 -1.90 1.64 2.07; H15 -2.41 1.26 3.74; N16 -3.97 1.53 2.34; C17 -4.02 2.94 2.78; H18 -3.22 3.52 2.28; H19 -4.99 3.37 2.52; H20 -3.87 3.00 3.88; C21 -5.01 0.81 3.11; H22 -4.81 0.91 4.20; H23 -5.99 1.26 2.88; H24 -5.05 -0.25 2.83; O25 -4.51 -1.72 1.36; Ni(s) -0.51 -0.78 0.20; Ni(s) -2.93 -0.74 0.12; Ni(s) -4.23 1.41 0.21; Ni(s) -5.52 -0.79 0.07; Ni(s) -4.23 -3.00 0.05"}}, "run_times": ["a search for a fragment's poses with the learned potential PET-MAD (88 atoms): 640 s on 16 vCPUs (AMD EPYC).", "a search for a step's saddles with the learned potential PET-MAD (89 atoms): 2,591 s on 16 vCPUs (AMD EPYC).", "rev-vdW-DF2 search for a saddle and its ends in our DFT code, with the learned potential PET-MAD choosing the steps (89 atoms): 1,111 s on 16 vCPUs (AMD EPYC).", "rev-vdW-DF2 relaxation of a slab in our DFT code (64 atoms): 78 s on 16 vCPUs (AMD EPYC).", "rev-vdW-DF2 single point on a slab in our DFT code, with a search for lower electronic states, 3 runs (64 to 89 atoms): 145 to 245 s each on 16 vCPUs (AMD EPYC, Intel Xeon).", "r²SCAN+rVV10 single point on a slab in our DFT code, with a search for lower electronic states, 2 runs (64 to 89 atoms): 550 to 611 s each on 16 vCPUs (AMD EPYC, Intel Xeon).", "optB88-vdW single point on a slab in our DFT code, with a search for lower electronic states, 2 runs (64 to 89 atoms): 158 to 227 s each on 16 vCPUs (AMD EPYC).", "RPBE single point on a slab in our DFT code, with a search for lower electronic states, 2 runs (64 to 89 atoms): 251 to 316 s each on 16 vCPUs (Intel Xeon).", "searches for saddles and their ends with a learned potential, and not DFT (89 atoms): 27 s on one shared H100.", "rev-vdW-DF2 force constants of an adsorbate by finite differences in our DFT code, 5 runs (89 atoms): 616 to 1,375 s each on 16 vCPUs (AMD EPYC, Intel Xeon)."]}